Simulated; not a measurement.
{"formula": "Tb5S7", "space_group": "C2/m", "property": "Bader charges", "method": {"name": "r²SCAN, with Bader's analysis of the density", "program": "our DFT code", "known_error": "In our tests on ten compounds of lanthanides with 4f in the core, our DFT code's charge on the lanthanide was 0.03 to 0.08 e higher than VASP's, and no other element's differed by more."}, "notes": ["Sites are numbered by element in the order of the structure's list, and are given only where an element's atoms differ by 0.05 e or more.", "A Bader charge is not an oxidation state: in a salt it's usually smaller, and in an alloy it also counts how the atoms share the space.", "Our own script averages the atoms' charges, and gives any maximum of the density on a bond between two like atoms of a non-metal or metalloid to those atoms.", "Electrons between the atoms, as in an electride, count as an atom's unless the density has a maximum there.", "The remaining notes are on the crystal's structure and ground state.", "Tb is calculated as trivalent, with its 4f electrons held in the core, so their moment and levels are left out. Its PAW file is pslibrary's, regenerated with an added f projector that was set by agreement with VASP."], "structure": {"cell": {"a": 12.893, "b": 3.821, "c": 11.633, "beta": 104.68}, "sites": [["Tb", "2a", 0, 0, 0], ["Tb", "4i", 0.1118, 0, 0.4213], ["Tb", "4i", 0.3003, 0, 0.1882], ["S", "2d", 0, 0.5, 0.5], ["S", "4i", 0.0417, 0, 0.785], ["S", "4i", 0.2592, 0, 0.6475], ["S", "4i", 0.3409, 0, 0.9488]], "relaxed_in": "r²SCAN", "starting_structure": "a calculated one from the Materials Project"}, "values": {"mean_charges_e": {"Tb": 1.91, "S": -1.36}, "charges_of_unlike_sites_e": {"Tb1": 1.89, "Tb2": 1.88, "Tb3": 1.95, "S1": -1.39, "S2": -1.32, "S3": -1.39, "S4": -1.36}, "mean_basin_volumes_Å3": {"Tb": 16.3, "S": 27.9}}, "ground_state": {"method": "r²SCAN", "program": "our DFT code", "energy_above_hull_meV_per_atom": 0, "magnetic_order_without_4f_moments": "none"}, "run_times": {"this_property": ["Our DFT code, r²SCAN single point with Bader charges (12 atoms, 400 k-points): 14 s on 16 vCPUs (AMD EPYC)."]}}